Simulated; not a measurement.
{"formula": "InAl3(BO3)4", "space_group": "R32", "property": "lattice thermal conductivity", "of": {"temperature_K": 600}, "method": {"name": "the phonons' Boltzmann equation with three-phonon, four-phonon and isotope scattering, and wave-like tunnelling between branches, on forces from r²SCAN", "program": "The DFT code, phono3py 4.13 and FourPhonon 1.3, with our own scripts for the force constants", "known_error": "In our test of r²SCAN near 300 K on 44 crystals that are bonded in three dimensions, it lay typically 13% above single crystals' measured values and 50% above polycrystals', and one in ten was off by a factor of 2."}, "notes": ["The crystal is taken as perfectly ordered, and any mixing of its elements on one kind of site, as in a solid solution, would usually lower the conductivity, and greatly if their masses differ widely.", "The conductivity is a mean over directions, for the perfect lattice as it is at 0 K, whether or not that survives to this temperature.", "The force constants were fitted to the forces in 70 randomly displaced supercells, with Born charges found by perturbation theory with r²SCAN.", "The strongest bonds set the cubic forces' share, which says little of a loosely held atom.", "The carriers' medians are weighted by the heat that each mode carries, and that of the free path needn't be the product of the other two. These medians follow whichever modes still carry the heat, so more scattering can raise them.", "Branches are counted from the lowest at each wavevector.", "The phonons' mesh has 375 wavevectors, and a listed mode's share of the heat is that of all its equivalent wavevectors together. The modes nearest Γ also stand for the longer waves that the mesh misses, so their shares, and those of the lowest frequencies, depend on the mesh.", "Tunnelling between branches is in the conductivity, and is left out of the shares of the heat and of the medians.", "An element's sites are numbered in the order in which the structure lists them.", "Wavevectors q are in the reciprocal axes of the conventional cell.", "The remaining notes are on the crystal's structure and ground state.", "The gap in r²SCAN is typically 20 to 30% too narrow, by our tests."], "structure": {"cell": {"a": 9.249, "c": 7.129}, "sites": [["In", "3a", 0, 0, 0], ["Al", "9d", 0.556, 0, 0], ["B", "3b", 0, 0, 0.5], ["B", "9e", 0.446, 0, 0.5], ["O", "9e", 0.5932, 0, 0.5], ["O", "9e", 0.8513, 0, 0.5], ["O", "18f", 0.0324, 0.2145, 0.1828]], "relaxed_in": "r²SCAN", "starting_structure": "a calculated one from the Alexandria database"}, "values": {"conductivity_W_per_m_K": 5.4, "conductivity_by_axis_W_per_m_K": {"a": 5.3, "b": 5.3, "c": 5.5}, "isotopically_pure_conductivity_W_per_m_K": 5.4, "conductivity_in_100_nm_grains_W_per_m_K": 4.5, "conductivity_by_axis_within_one_100_nm_grain_W_per_m_K": {"a": 4.4, "b": 4.4, "c": 4.6}, "frequency_below_which_heat_is_carried_in_100_nm_grains_cm-1": {"50%": 154, "90%": 426}, "percent_of_heat_by_the_lowest_three_branches_in_100_nm_grains": 45, "lattice_thermal_diffusivity_mm2_per_s": 1.4, "isochoric_heat_capacity_MJ_per_m3_K": 3.89, "heat_carriers": {"median_free_path_nm": 9.9, "median_speed_km_per_s": 4.1, "median_lifetime_ps": 2.4, "percent_of_heat_capacity_that_carries_half_the_heat": 0.84}, "frequency_below_which_heat_is_carried_cm-1": {"50%": 101, "90%": 370}, "percent_of_heat_by_frequency_cm-1": {"0 to 50": 15, "50 to 100": 35, "100 to 150": 8, "150 to 200": 17, "200 to 250": 5, "250 to 300": 5, "300 to 350": 4, "350 to 400": 2, "400 to 450": 2, "450 to 500": 2, "over 500": 5}, "percent_of_heat_by_branch": {"1": 18, "2": 22, "3": 15, "4": 9, "5": 6, "6": 6, "7 to 60": 24}, "modes_that_carry_the_most_heat": [{"branch": 2, "at": "q = (1/5, 0, 0)", "equivalent_wavevectors": 6, "frequency_cm-1": 49, "speed_km_per_s": 5.7, "lifetime_ps": 18, "percent_of_heat": 8.6}, {"branch": 3, "at": "q = (1/5, 0, 0)", "equivalent_wavevectors": 6, "frequency_cm-1": 82, "speed_km_per_s": 8.1, "lifetime_ps": 6.3, "percent_of_heat": 6.0}, {"branch": 3, "at": "q = (0, 0, 1/5)", "equivalent_wavevectors": 2, "frequency_cm-1": 75, "speed_km_per_s": 7.2, "lifetime_ps": 12, "percent_of_heat": 4.1}, {"branch": 2, "at": "q = (1/5, 0, 1/5)", "equivalent_wavevectors": 6, "frequency_cm-1": 67, "speed_km_per_s": 4.5, "lifetime_ps": 14, "percent_of_heat": 4.0}, {"branch": 1, "at": "q = (1/5, 0, 1/5)", "equivalent_wavevectors": 6, "frequency_cm-1": 56, "speed_km_per_s": 4.4, "lifetime_ps": 13, "percent_of_heat": 3.6}, {"branch": 1, "at": "q = (1/5, 0, 0)", "equivalent_wavevectors": 6, "frequency_cm-1": 36, "speed_km_per_s": 4.3, "lifetime_ps": 13, "percent_of_heat": 3.5}, {"branch": 2, "at": "q = (0, 1/5, 1/5)", "equivalent_wavevectors": 6, "frequency_cm-1": 67, "speed_km_per_s": 4.5, "lifetime_ps": 8.8, "percent_of_heat": 2.6}, {"branch": 1, "at": "q = (0, 1/5, 1/5)", "equivalent_wavevectors": 6, "frequency_cm-1": 66, "speed_km_per_s": 4.8, "lifetime_ps": 7.0, "percent_of_heat": 2.3}], "heat_capacity_weighted_anharmonic_linewidth_percent_of_frequency": 2.5, "cubic_forces_at_classical_thermal_displacements_percent_of_harmonic": 16, "four_phonon_percent_of_heat_carrying_phonons_scattering": 9, "tunnelling_percent_of_conductivity": 22}, "ground_state": {"method": "r²SCAN", "program": "dft", "energy_above_hull_meV_per_atom": 10, "magnetic_order": "none"}, "notes_on_the_results": {"notes": ["The conductivity would be 8% higher without four-phonon scattering, and unchanged in the relaxation-time approximation.", "Our own correction for the longest sound waves, which phono3py's mesh samples poorly, gives 12% of the conductivity.", "The grains' walls are taken to scatter every phonon. The conductivity in grains includes 1.2 W/(m K) of tunnelling, which was calculated again with the walls' scattering added to the modes' widths. The values by axis within one grain include tunnelling.", "Tunnelling isn't calculated again for the mean values without four-phonon scattering and with one isotope of each element, but is held at 1.2 W/(m K).", "By the fitted force constants, the lowest optical mode at Γ is 118 cm⁻¹, moving the atoms mostly along c, with 57% of its kinetic energy on In and 31% on O (15% on O1 and 10% on O3); and the lowest mode of the waves that double the cell, at q = (1/2, 0, 1/2), is 98 cm⁻¹, with 78% of its kinetic energy on In and 14% on O (11% on O3). A mode can be low because its atoms are heavy, so these shares needn't show which atom is held most loosely.", "A separate calculation of its harmonic spectrum, by frozen waves, found no imaginary mode at its own wavevectors."]}, "run_times": {"this_property": ["Drawing of randomly displaced supercells: 2 s on 4 vCPUs (AMD EPYC).", "r²SCAN single point, 12 runs: from 11 s to 20 s (both of those: 60 atoms, 2×2×2 k-mesh) on 4 vCPUs (AMD EPYC), summing to 2.9 min.", "r²SCAN single point, 62 runs: from 4 s (60 atoms, 12 k-points) to 18 s (100 atoms, 12 k-points) on 16 vCPUs (AMD EPYC), summing to 10 min.", "r²SCAN DFPT permittivity and Born charges with their ground state (20 atoms, 4×4×4 k-mesh, further k-points of its own for the field's response): 8 s on 16 vCPUs (AMD EPYC).", "phono3py and FourPhonon, phonon Boltzmann transport with three-phonon scattering and randomly sampled four-phonon processes, after a fit of force constants to given forces (20 atoms, 375 three-phonon q-points): 5.0 min on 16 vCPUs (AMD EPYC).", "Together these used 4.3 vCPU-hours."]}}